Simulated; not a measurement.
{"formula": "La3AuSnS7", "space_group": "P6_3", "property": "Pockels effect", "method": {"name": "r²SCAN perturbation theory for χ⁽²⁾, the Raman tensors, the Born charges and the vibrations at Γ, in a clamped cell at 0 K and at low optical frequency", "program": "The DFT code, with our own scripts for combining those by Veithen, Gonze and Ghosez's formula", "known_error": "In our tests on ten bulk crystals with gaps over 1.5 eV in r²SCAN, a main entry was typically 16% from the measured one and 0.6 to 1.3 times it, but three or four times off against films of AlN and GaN, and other entries were rougher."}, "notes": ["r is in Voigt's notation, with x along a and z along c. Symmetry gives the entries that aren't listed, and all change sign in the inverted crystal.", "Each largest value is over all polarisations of the light and directions of the field. The field's sense, which isn't given, is the one that makes r positive, and its parts' signs follow that.", "A field E changes the refractive index n by −n³rE/2.", "Where a cation has a lone pair, as Pb, Bi and Sn can, r²SCAN can greatly overstate the polar distortion, as it did in PbTiO₃ and Sn₂P₂S₆.", "The values leave out spin–orbit coupling.", "The remaining notes are on the crystal's structure and ground state.", "The gap in r²SCAN is typically 20 to 30% too narrow, by our tests."], "values": {"largest_r_pm_per_V": 0.94, "largest_n3r_pm_per_V": 17.3, "largest_n3r_over_the_permittivity_along_the_field_pm_per_V": 1.01, "of_the_largest_r": {"light_polarised": "at θ = 19° from z, at any φ", "field": "at θ = 29° from z and at the light's φ plus 16°", "electrons_part_pm_per_V": 0.15, "ions_part_pm_per_V": 0.79, "clamped_permittivity_along_the_field": 17.9, "vibrations_that_give_most": [{"frequency_cm-1": 150, "part_pm_per_V": 0.5, "kinetic_energy": "61% on La and 37% on S"}, {"frequency_cm-1": 110, "part_pm_per_V": 0.41, "kinetic_energy": "44% on Sn, 29% on La and 27% on S"}, {"frequency_cm-1": 221, "part_pm_per_V": -0.36, "kinetic_energy": "92% on S"}]}, "of_the_largest_n3r_over_the_permittivity": {"light_polarised": "at θ = 33° from z, at any φ", "field": "at θ = 56° from z and at the light's φ plus 16°", "refractive_index": 2.643, "r_pm_per_V": 0.91, "electrons_part_pm_per_V": 0.53, "ions_part_pm_per_V": 0.37, "clamped_permittivity_along_the_field": 16.6, "vibrations_that_give_most": [{"frequency_cm-1": 182, "part_pm_per_V": 0.72, "kinetic_energy": "86% on S and 10% on La"}, {"frequency_cm-1": 201, "part_pm_per_V": -0.39, "kinetic_energy": "90% on S"}]}, "r_pm_per_V": {"r33": 0.93, "r51": 0.71, "r41": -0.21, "r13": -0.11}, "electrons_parts_pm_per_V": {"r33": -0.13, "r51": 0.66, "r41": 0.0, "r13": 0.64}, "ions_parts_pm_per_V": {"r33": 1.07, "r51": 0.05, "r41": -0.21, "r13": -0.74}, "refractive_indices_for_light_polarised": {"across c": 2.671, "along c": 2.632}}, "structure": {"cell": {"a": 10.453, "c": 6.091}, "sites": [["La", "6c", 0.1312, 0.3579, 0], ["Au", "2a", 0, 0, 0.0366], ["Sn", "2b", "1/3", "2/3", 0.4216], ["S", "2b", "1/3", "2/3", 0.8089], ["S", "6c", 0.0947, 0.5776, 0.2548], ["S", "6c", 0.0996, 0.2656, 0.523]], "relaxed_in": "r²SCAN", "starting_structure": "a guess, made by putting other elements into another crystal's structure, and relaxing or resizing it with learned potentials"}, "ground_state": {"method": "r²SCAN", "program": "dft", "energy_above_hull_meV_per_atom": 0, "magnetic_order": "none"}, "notes_on_the_results": {"notes": ["The electrons' response keeps r²SCAN's own gap, which is about 2.3 eV on its k-mesh, though a mesh can miss the band edges. The cell is clamped, as above its acoustic resonances, so the part that a piezoelectric strain adds is left out.", "The product n³r is largest for about the same light and field as r."]}, "run_times": {"this_property": ["r²SCAN DFPT Raman tensors and χ⁽²⁾ with their ground state (24 atoms, 36 k-points, further k-points of its own for the field's response): 5.3 min on 16 vCPUs (Intel Xeon).", "r²SCAN DFPT Γ-point phonons, permittivity and Born charges with their ground state (24 atoms, 45 k-points, further k-points of its own for the field's response): 96 s on 16 vCPUs (AMD EPYC).", "Together these used 1.8 vCPU-hours."]}}